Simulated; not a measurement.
{"formula": "Ba2Au3SnSb4", "space_group": "P-4m2", "property": "Bader charges", "method": {"name": "r²SCAN+rVV10, with Bader's analysis of the density", "program": "our DFT code", "known_error": "In our tests on over 100 crystals, our DFT code's and VASP's mean charges of an element differed by 0.01 e in the median, and by about 0.3 e at most, in perchlorates, where our DFT code's match a calculation with all the electrons."}, "notes": ["Sites are numbered by element in the order of the structure's list, and are given only where an element's atoms differ by 0.05 e or more.", "A Bader charge is not an oxidation state: in a salt it's usually smaller, and in an alloy it also counts how the atoms share the space.", "Our own script averages the atoms' charges, and gives any maximum of the density on a bond between two like atoms of a non-metal or metalloid to those atoms.", "Electrons between the atoms, as in an electride, count as an atom's unless the density has a maximum there.", "The values leave out spin–orbit coupling."], "values": {"mean_charges_e": {"Ba": 1.34, "Au": -0.74, "Sn": 0.06, "Sb": -0.13}, "charges_of_unlike_sites_e": {"Au1": -0.69, "Au2": -0.76, "Sb1": -0.02, "Sb2": -0.01, "Sb3": -0.24}, "mean_basin_volumes_Å3": {"Ba": 27.9, "Au": 27.0, "Sn": 27.0, "Sb": 28.6}}, "structure": {"cell": {"a": 5.116, "c": 10.628}, "sites": [["Ba", "2g", 0, 0.5, 0.2549], ["Au", "1a", 0, 0, 0], ["Au", "2g", 0, 0.5, 0.6131], ["Sn", "1b", 0.5, 0.5, 0], ["Sb", "1c", 0.5, 0.5, 0.5], ["Sb", "1d", 0, 0, 0.5], ["Sb", "2g", 0, 0.5, 0.8707]], "relaxed_in": "r²SCAN+rVV10", "starting_structure": "a calculated one from the Alexandria database"}, "ground_state": {"method": "r²SCAN+rVV10", "program": "our DFT code", "energy_above_hull_meV_per_atom": 87, "magnetic_order": "none"}, "run_times": {"this_property": ["Our DFT code, r²SCAN+rVV10 single point with Bader charges (10 atoms, 300 k-points): 69 s on 4 vCPUs (Intel Xeon)."]}}